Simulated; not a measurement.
{"formula": "Cs2YbIBrCl2", "space_group": "I4mm", "property": "orbital make-up of the electronic states", "method": {"name": "r²SCAN+rVV10, with Löwdin's projections of the states", "program": "our DFT code", "known_error": "In our tests on 61 crystals, our DFT code and VASP agreed within 0.05 eV on a centre and 1 point on a share nine times in ten, but another choice of orbitals often changes a share by 10 to 60% of itself, and typically moves a centre by 0.1 eV, or by 0.3 for an early metal's d and 0.7 for a metal's p."}, "notes": ["Our DFT code projects the states on free atoms' orbitals, made orthogonal by Löwdin's method, and our own script averages over energy, so counts and shares are approximate.", "A shell's centre is the mean energy of the middle 80% of its filled states, over all its element's atoms, and its marks are the means around their 10% and 90% points. Its count includes its share of the bonds, so a formally empty shell has one too.", "The shares of the highest filled and the lowest empty state are means over any states that are degenerate with them. Those within 0.3 eV can differ, since a flatter band nearby can outweigh that state.", "The empty d shell of Cs isn't projected on, so the other atoms' shares take in part of that weight.", "The d shell of Yb is wide enough to take in part of the neighbours' states, so its weight in the filled states can be too high.", "The remaining notes are on the crystal's structure and ground state.", "r²SCAN binds trivalent Yb too weakly, by about 0.6 eV for each Yb atom beyond its usual error, and divalent YbCl₂ by 0.4, in our tests against measurement.", "r²SCAN puts ytterbium's filled 4f states too high, so the real gap may be much wider than r²SCAN's.", "With spin–orbit coupling a gap in r²SCAN+rVV10 is usually too narrow, so it needn't be nearer the real one than the gap without."], "caution": "Some of these results are doubtful; see the notes after them.", "structure": {"cell": {"a": 5.394, "c": 18.359}, "sites": [["Cs", "2a", 0, 0, 0], ["Cs", "2a", 0, 0, 0.2697], ["Yb", "2a", 0, 0, 0.6274], ["I", "2a", 0, 0, 0.7979], ["Br", "2a", 0, 0, 0.4723], ["Cl", "4b", 0, 0.5, 0.1315]], "relaxed_in": "r²SCAN+rVV10", "starting_structure": "a calculated one from the Open Quantum Materials Database"}, "values": {"filled_shells": {"Cs 5p": {"electrons_per_atom": 6.0, "centre_eV": -10.55, "lower_mark_eV": -10.6, "upper_mark_eV": -10.5}, "Yb 5d": {"electrons_per_atom": 1.2, "centre_eV": null, "lower_mark_eV": null, "upper_mark_eV": -4.6}, "Yb 4f": {"electrons_per_atom": 13.9, "centre_eV": -0.07, "lower_mark_eV": -0.1, "upper_mark_eV": 0.0}, "I 5p": {"electrons_per_atom": 5.6, "centre_eV": -4.28, "lower_mark_eV": -4.9, "upper_mark_eV": -4.1}, "Br 4p": {"electrons_per_atom": 5.6, "centre_eV": -4.78, "lower_mark_eV": -5.3, "upper_mark_eV": -4.5}, "Cl 3p": {"electrons_per_atom": 5.5, "centre_eV": -6.06, "lower_mark_eV": -6.9, "upper_mark_eV": -5.3}}, "shares_within_0.3_eV_of_the_valence_band_top_percent": {"Yb 4f": 99}, "shares_within_0.3_eV_of_the_conduction_band_bottom_percent": {"Yb 5d": 6, "I 5p": 1, "Cl 3p": 1, "Br 4p": 1, "the rest": 92}, "shares_of_the_highest_filled_state_percent": {"Yb 4f": 98, "Cl 3p": 1}, "shares_of_the_lowest_empty_state_percent": {"the rest": 99}}, "ground_state": {"method": "r²SCAN+rVV10", "program": "our DFT code", "energy_above_hull_meV_per_atom": 3, "magnetic_order": "none"}, "notes_on_the_results": {"notes": ["Part of Yb 5d lies far down, among the s bands, which pull its lower mark down to −14.2 eV, and can pull its centre too, which comes out at −6.70 eV, so neither is given as a value.", "Energies are from the valence-band top, and states are counted down to −12 eV, or −17 for Cs 5p, Yb 5d, I 5p, Br 4p and Cl 3p. A shell may have gaps between its marks, so its centre is a mean and needn't be a level. Weight in a distant band can pull a mark far out, and the centre too.", "The highest energy at which Cs 5p holds most of the states is −10.40 eV, and the next band begins 2.75 eV above that.", "The rest of the states lies in shells that aren't named, such as most elements' outer s, or in no orbital, as between the atoms. At the conduction-band bottom it is so large that the named shells are a poor description. Most metals' empty p shells aren't projected on, so their neighbours' counts and shares take in part of that weight.", "These states are calculated without spin–orbit coupling, which would split Br 4p, Cs 5p, I 5p and Yb 4f, and could mix or swap the make-up of the band edges."]}, "run_times": {"this_property": ["Our DFT code, r²SCAN+rVV10 single point with density of states (7 atoms, 5×5×5 k-mesh, 11×11×11 k-mesh for the density of states): 38 s on 16 vCPUs (Intel Xeon)."]}}